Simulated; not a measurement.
{"formula": "ZnInBr3", "space_group": "P1", "property": "effective masses", "method": {"name": "r²SCAN+rVV10 without spin–orbit coupling or phonons, as the bare bands' conductivity masses, averaged over each edge's carriers at 300 K", "program": "The DFT code and BoltzTraP2 26.3.1", "known_error": "In our tests against HSE06 with spin–orbit coupling, r²SCAN's mean masses were 8% off for the electrons of 12 semiconductors and 13% off for the holes of nine, which were mostly too light."}, "notes": ["A carrier's mass is the harmonic mean over directions.", "The distance to the next band is the least at one k-point, among the states within 0.1 eV of the edge.", "Spin–orbit coupling on its heavy atoms can change the masses markedly.", "Coordinates of k are in the reciprocal axes of the conventional cell.", "The remaining notes are on the crystal's structure and ground state.", "The gap of a halide in r²SCAN+rVV10 is typically 25 to 35% too narrow, by our tests."], "caution": "The crystal's structure or ground state is in some doubt; see the notes after the results.", "values": {"electron_mass_mₑ": 0.67, "electron_masses_by_direction_mₑ": {"at 19° from a": 0.45, "at 21° from c": 0.66, "at 10° from the normal to the ac plane": 1.3}, "electron_density_of_states_mass_mₑ": 1.1, "effective_density_of_conduction_states_at_300_K_per_cm3": 2.9e+19, "conduction_bottom_at": "near k = (0.38, 0, −0.5)", "distance_to_the_next_conduction_band_eV": 0.06, "hole_mass_mₑ": 2.5, "hole_masses_by_direction_mₑ": {"at 12° from the normal to the bc plane": 1.3, "at 21° from [01−1]": 3.6, "at 12° from [011]": 6.7}, "hole_density_of_states_mass_mₑ": 3.6, "effective_density_of_valence_states_at_300_K_per_cm3": 1.7e+20, "valence_top_at": "zone-boundary point k = (0.5, 0, −0.5)", "distance_to_the_next_valence_band_eV": 0.19}, "structure": {"cell": {"a": 6.625, "b": 6.337, "c": 7.549, "alpha": 78.56, "beta": 90.05, "gamma": 86.14}, "sites": [["Zn", "1a", 0, 0, 0], ["Zn", "1a", 0.496, 0.0651, 0.701], ["In", "1a", 0.054, 0.6859, 0.5737], ["In", "1a", 0.5645, 0.5337, 0.14], ["Br", "1a", 0.041, 0.6208, 0.009], ["Br", "1a", 0.304, 0.2642, 0.4526], ["Br", "1a", 0.3458, 0.1184, 0.9867], ["Br", "1a", 0.5281, 0.6921, 0.6871], ["Br", "1a", 0.84, 0.1837, 0.7139], ["Br", "1a", 0.8171, 0.0782, 0.2485]], "relaxed_in": "r²SCAN+rVV10", "starting_structure": "a calculated one from the Open Quantum Materials Database"}, "ground_state": {"method": "r²SCAN+rVV10", "program": "dft", "energy_above_hull_meV_per_atom": 22, "magnetic_order": "none"}, "notes_on_the_results": {"notes": ["The remaining notes are on the crystal's structure and ground state.", "The crystal's relaxation moved far from the starting structure."]}, "run_times": {"this_property": ["r²SCAN+rVV10 single point with band energies, 5 runs (10 atoms, 36 k-points): from 18 s (bands at 91 k-points) to 34 s (bands at 263 k-points) on 16 vCPUs (Intel Xeon), summing to 2.0 min.", "r²SCAN+rVV10 single point with band energies (10 atoms, 36 k-points, bands at 1 k-point): 11 s on 4 vCPUs (AMD EPYC).", "BoltzTraP2, band interpolation and Boltzmann transport (10 atoms, 4 bands, 604 irreducible k-points): 6 s on 4 vCPUs (AMD EPYC).", "Together these used 33 vCPU-minutes."]}}